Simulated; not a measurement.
{"formula": "Dy2OS2", "space_group": "P2_1/c", "property": "point defect", "of": {"defect": "interstitial H"}, "method": {"name": "r²SCAN supercell at one k-point, searched from several starting structures in PBEsol, corrected for its size, and set against HSE06's band edges", "program": "VASP 6.6.1, with our DFT code for the band edges and the permittivity, and pydefect 0.10.1 for the correction", "known_error": "Hydrogen's levels were 0.07 eV from measured ones on average in eight semiconductors, though in wide gaps it came out deep where a shallow state is also seen; formation energies were 0.5 eV off for Schottky and Frenkel pairs, nearly all in halides, and a like calculation of neutral oxygen vacancies was 0.8 eV off."}, "notes": ["Charges from +1 to −1 were calculated, in a supercell of 60 atoms whose images lie 9.7 Å apart. There, at one mean-value k-point, away from Γ, VASP relaxed eleven defect structures with PBEsol, and then, with r²SCAN, the best at each charge that the defect held. A relaxation stops, often at its first step in the second functional, once it is predicted to gain under 4 meV more in the first or 8 meV in the second, and that gain is counted. One that runs out of steps may have up to 50 meV left. The size correction (after Kumagai and Oba) uses a static permittivity of 15.8 to 16.8 by axis.", "Aligned by the mean electrostatic potential, HSE06's valence-band top lies 0.41 eV below r²SCAN's, and its conduction-band bottom 0.18 eV above r²SCAN's, whose gap is 2.96 eV with the supercell's settings. The 4f electrons of Dy are held in the core, so any band edge, level or trapping that they would bring is left out. Unless it is said below, a deep level stays put while those edges move, so its depth changes by that edge's shift.", "H₂ is taken as no richer than at 1000 K and 1 bar, and all else is at 0 K. Steam and hydrogen's other gaseous compounds are counted only as solids at 0 K, so in a crystal that hydrogen reduces easily the true formation energy is higher.", "Only its likeliest places were calculated, so a lower one may have been missed. Only the nearest neighbours are listed, so longer bonds may be left out. HSE06 often makes so wide a gap too narrow, by a few tenths of an eV or, in the widest, by over 2 eV, so levels may lie further from one edge or both than is given, and one just inside the true gap may be missed. The edges' error also passes into the formation energies of charged states, and of those with a shallow or localised carrier.", "The remaining notes are on the crystal's structure and ground state.", "Dy is calculated as trivalent, with its 4f electrons held in the core, so their moment and levels are left out. Its PAW file is pslibrary's, regenerated with an added f projector that was set by agreement with VASP.", "The gap in r²SCAN is usually too narrow, but the 4f levels that are left out, above all Pr's and Tb's, can really lie inside a wide gap, and make the real one narrower still."], "values": {"host_band_gap_eV": 3.54, "stable_charges": [1, -1], "transition_levels": [{"charges": "+1/-1", "above_valence_band_eV": 1.92, "below_conduction_band_eV": 1.63}], "formation_energy_with_fermi_level_at_valence_band_top_eV": {"+1": 0.02, "0": 2.7, "-1": 3.85}, "formation_energy_with_fermi_level_in_mid_gap_eV": 1.79, "growth_for_these_energies": {"favours_the_defect": "most", "chemical_potentials_from_elements_at_0_K_eV": {"H": -0.71}, "in_equilibrium_with": ["H₂ gas at 1000 K and 1 bar"]}}, "structure": {"cell": {"a": 8.256, "b": 6.879, "c": 6.849, "beta": 99.44}, "sites": [["Dy", "4e", 0.0763, 0.1434, 0.3218], ["Dy", "4e", 0.3613, 0.5539, 0.2497], ["O", "4e", 0.1166, 0.0871, 0.6498], ["S", "4e", 0.1801, 0.6344, 0.5754], ["S", "4e", 0.4236, 0.2229, 0.4697]], "relaxed_in": "r²SCAN", "starting_structure": "a measured one from the Crystallography Open Database"}, "ground_state": {"method": "r²SCAN", "program": "our DFT code", "energy_above_hull_meV_per_atom": 9, "magnetic_order_without_4f_moments": "none"}, "notes_on_the_results": {"notes": ["The level (+1/−1) takes more than one electron at once (negative U), and there the charge 0 lies 0.77 eV higher.", "At a charge of +1, it has 1 S at 1.35 Å. At a charge of −1, it has 3 Dy at 2.11 to 2.44 Å and 1 S at 2.57 Å."]}, "run_times": {"this_property": ["Our DFT code, r²SCAN single point (20 atoms, 30 k-points): 12 s on 4 vCPUs (AMD EPYC).", "Our DFT code, HSE06 single point with band energies (20 atoms, 30 k-points, bands at 1 k-point): 2.5 min on 16 vCPUs (AMD EPYC).", "Our DFT code, r²SCAN single point with band energies (20 atoms, 54 k-points, bands at 4 k-points): 19 s on 4 vCPUs (AMD EPYC).", "Our DFT code, r²SCAN DFPT Γ-point phonons, permittivity and Born charges with their ground state (20 atoms, 30 k-points, 288-point k-mesh for the field's response in a reduced basis): 11 min on 16 vCPUs (AMD EPYC).", "pydefect, finite-size charge corrections, 11 runs: 2 to 3 s each on 4 vCPUs (AMD EPYC), summing to 25 s.", "Its runs, timed or not, include those on the perfect crystal, and any on an element, but not those behind its hull of competing phases."]}}